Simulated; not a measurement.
{"formula": "RbGaH2", "space_group": "Pnma", "property": "elastic stiffness", "method": {"name": "r²SCAN, from the stresses under strains of about 1% with the atoms relaxed, at 0 K", "program": "dft", "known_error": "In our tests of r²SCAN on semiconductors and insulators without moments, the bulk modulus was typically 6% from the measured one (167 crystals), and the shear modulus 4%, mostly too high (57)."}, "notes": ["The constants are the independent ones, in Voigt's notation, with x along a and y in the plane of a and b.", "The first three moduli are a polycrystal's, as Hill's means of Reuss's and Voigt's bounds, and they give the sound speeds and the Debye temperature. The hydrostatic bulk modulus is a single crystal's, in the limit of zero pressure. The minimum conductivity is Cahill's estimate of what vibrations alone would carry in the same solid fully disordered, at high temperature, and isn't the crystal's.", "An elastically stable crystal can still have unstable vibrations.", "The remaining notes are on the crystal's structure and ground state.", "The gap in r²SCAN is typically 20 to 30% too narrow, by our tests."], "structure": {"cell": {"a": 7.464, "b": 4.488, "c": 9.462}, "sites": [["Rb", "4c", 0.1235, 0.25, 0.1746], ["Ga", "4c", 0.0629, 0.25, 0.5342], ["H", "4c", 0.1003, 0.25, 0.7057], ["H", "4c", 0.2757, 0.25, 0.4821]], "relaxed_in": "r²SCAN", "starting_structure": "a measured one, of the deuterated compound, from the Crystallography Open Database"}, "values": {"bulk_modulus_GPa": 18.0, "shear_modulus_GPa": 11.9, "young_modulus_GPa": 29.2, "poisson_ratio": 0.23, "elastically_stable": true, "elastic_constants_GPa": {"C11": 26.7, "C12": 8.1, "C13": 12.2, "C22": 65.9, "C23": 10.8, "C33": 20.7, "C44": 13.4, "C55": 13.5, "C66": 11.5}, "density_g_per_cm3": 3.29, "hydrostatic_bulk_modulus_GPa": 16.6, "bulk_modulus_bounds_GPa": [16.6, 19.5], "shear_modulus_bounds_GPa": [10.6, 13.2], "universal_anisotropy_index": 1.4, "bulk_over_shear_modulus": 1.52, "young_moduli_along_x_y_z_GPa": [19.5, 60.1, 14.3], "linear_compressibilities_along_x_y_z_per_TPa": [20.4, 7.35, 32.5], "longitudinal_sound_speed_km_per_s": 3.21, "transverse_sound_speed_km_per_s": 1.9, "mean_sound_speed_km_per_s": 2.1, "debye_temperature_K": 232, "minimum_lattice_thermal_conductivity_W_per_m_K": 0.53}, "ground_state": {"method": "r²SCAN", "program": "dft", "energy_above_hull_meV_per_atom": 0, "magnetic_order": "none"}, "run_times": {"this_property": ["r²SCAN relaxation in a fixed cell for the elastic constants, 7 runs (16 atoms, 60 k-points): from 8 s to 15 s (both of those: 4 steps) on 16 vCPUs (AMD EPYC), summing to 79 s."]}}